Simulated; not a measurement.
{"fragment": "CHCHCHCHCHO", "formula": "C5H5O", "face": "Ir(111)", "about": "Part of a network of reactions for the thermal atomic layer deposition of Ir on itself. The slab was cut from the crystal at rev-vdW-DF2's lattice (a = 3.859 Å), and is 11.1 Å thick, with its lowest 67% of atoms held. In rev-vdW-DF2's tests of this slab with Cl, CO and an adatom, a finer k-mesh than the energies' moved an energy of adsorption by up to 0.02 eV (1.0%), a wider cell (where the site was the same) by 0.05 eV (2.3%), and more held layers by 0.06 eV (2.9%), where the percentages are of those energies' mean size.", "method": "Plane-wave PAW DFT. rev-vdW-DF2 made the structures and vibrations, from starts that learned potentials proposed, and r²SCAN+rVV10, optB88-vdW and RPBE are single points on those structures. optB88-vdW is close kin to rev-vdW-DF2, so their agreement shows little, and RPBE has no dispersion, so it binds large fragments too weakly. A star marks what is adsorbed. Each fragment is alone in its cell on a clean face, where a film that grows is crowded and rough. Energies are electronic, with no zero-point energy unless they say so. The slab is Ir96, with its lowest 64 atoms held, in a cell of 1.03 nm² by 27.5 Å, with a dipole correction. Its k-mesh is 2×2 shifted for structures and 3×3 shifted for energies, which are extrapolated from a Gaussian smearing of 0.2 eV. Each energy had a search for lower electronic states. rev-vdW-DF2's also tested for a magnet, and the other methods have spin only where it found one. Free molecules and solids were relaxed in rev-vdW-DF2 too, in cells and meshes of their own, and each method has one cutoff for them and the slab. Atoms count as bonded within 1.22 times the sum of their covalent radii plus 0.1 Å, and hollows of different stacking aren't told apart. Wavenumbers are with the slab held still, so by the reduced mass the stretch of a bond to one of its atoms is too low, by up to about half where that atom is much the lighter.", "search": "The learned potential PET-MAD relaxed 112 starts, which were made by docking it at random sites. It then tried 96 changes to the lowest. Another learned potential relaxed 144 more starts. DFT relaxed 5 of the proposed structures.", "known_errors": ["Against 9 binding energies of H, O and small molecules on Ru, Rh and Ir, derived from measurements, the mean absolute error was 0.33 eV (29% of the mean size) in rev-vdW-DF2, 0.49 (43%) in r²SCAN+rVV10, 0.33 (29%) in optB88-vdW and 0.29 (25%) in RPBE. In rev-vdW-DF2, all of them were too strong. RPBE's error is mostly that of NH₃ and two alkanes, which it binds too weakly or not at all. In rev-vdW-DF2, 7 differences between them of over 0.2 eV (0.61 on average) were 25% off, and 100% had the right sign. So rev-vdW-DF2 missed our pass mark (0.2 eV and 25%, with differences under 50% off and 85% right in sign). Trends between faces are barely tested. No measured case had a halogen, a precursor or a large ligand, or was on Mo or a compound.", "A random 75 early fragments were searched again, about three times as hard and from another seed. In rev-vdW-DF2 that found a state over 0.1 eV lower (3% of a mean formation energy) in 6 of them, by at most 0.8 eV. The larger ones among them had had about 50 to 65 starts on PET-MAD, where later ones have 112."], "first_starts_that_became_something_else_on_PET-MAD": {"CH2CHCHCHCO*": 3, "cyclo[CH(O)CHCHCHCH]*": 3, "CCHCHCHCHO* + H*": 2, "CHCHCHCHCO* + H*": 2, "others": 3}, "formation_energy_eV": {"reaction": "5 CH4(g) + H2O(g) → CHCHCHCHCHO* + 8.5 H2(g)", "rev-vdW-DF2": 4.41, "r²SCAN+rVV10": 4.81, "optB88-vdW": 4.51, "RPBE": 6.79, "range": "2.38 eV, 46% of their mean size (0.40 eV without RPBE)", "signs": "agree"}, "in_rev-vdW-DF2": {"bonded": "C to 2 Ir; C to 1 Ir (×4); O to 1 Ir", "bonds_to_the_slab_Å": {"C1–Ir(s)": [2.05, 2.11], "C3–Ir(s)": [2.19], "C5–Ir(s)": [2.26], "C7–Ir(s)": [2.13], "C9–Ir(s)": [2.21], "O11–Ir(s)": [2.01]}, "own_bonds_Å": {"C1–C3": 1.48, "C3–C5": 1.43, "C5–C7": 1.47, "C7–C9": 1.51, "C9–O11": 1.36}, "bader_charge_e": -0.6, "bader_charges_e": {"C1": -0.21, "C3": -0.08, "C5": -0.07, "C7": -0.08, "C9": 0.52, "O11": -0.95}, "work_function_eV": {"clean": 5.75, "with_it": 4.9}, "d_band_centre_of_the_bonded_atoms_when_clean_eV": -2.13, "largest_move_of_a_slab_atom_Å": 0.28, "wavenumbers_cm-1": "160 194 222 308 360 379 447 464 504 541 580 615 716 792 830 852 900 930 959 977 1028 1106 1113 1152 1241 1283 1328 1372 2905 2967 2970 3019 3061", "poses_and_their_eV_above_it_on_the_structures_mesh": [["C to 2 Ir; C to 1 Ir (×4); O to 1 Ir", 0.0], ["C to 2 Ir; C to 1 Ir (×4); O to 2 Ir", 0.2], ["C to 2 Ir; C to 1 Ir (×3); O to 1 Ir", 0.27], ["C to 2 Ir; C to 1 Ir (×4); O to 1 Ir", 0.33]], "structure_Å": "C1 0.00 0.00 1.71; H2 -0.10 -0.79 2.47; C3 -0.07 1.41 2.15; H4 -0.98 1.72 2.68; C5 1.07 2.27 2.21; H6 0.93 3.25 2.69; C7 2.45 1.79 2.07; H8 3.19 2.34 2.68; C9 2.62 0.30 2.13; H10 2.11 -0.21 2.97; O11 3.91 -0.12 2.02; Ir(s) -1.20 -0.18 0.06; Ir(s) 1.53 -0.22 0.27; Ir(s) 0.13 2.28 0.15; Ir(s) 2.89 2.25 0.03; Ir(s) 4.27 -0.17 0.05"}, "doubts": ["Some of these results are doubtful; see the notes after them."], "notes_on_the_results": {"doubts": ["In DFT 1 of its 5 starts didn't stay whole, and the lowest of those became CHCHCHCHCO* + H*, so this minimum may be a high and short-lived one, whose energy is no guide to how strongly the face binds it."]}, "run_times": ["a search for a fragment's poses with the learned potential PET-MAD (107 atoms): 816 s on 16 vCPUs (AMD EPYC).", "relaxations with a learned potential, and not DFT (107 atoms): 20 s on one shared H100.", "rev-vdW-DF2 relaxation of a slab, 6 runs (96 to 107 atoms): 58 to 308 s each on 16 vCPUs (AMD EPYC).", "rev-vdW-DF2 single point on a slab, with a search for lower electronic states, 3 runs (96 to 107 atoms): 30 to 545 s each on 16 vCPUs (AMD EPYC).", "r²SCAN+rVV10 single point on a slab, with a search for lower electronic states, 2 runs (96 to 107 atoms): 206 to 216 s each on 16 vCPUs (AMD EPYC).", "optB88-vdW single point on a slab, with a search for lower electronic states, 2 runs (96 to 107 atoms): 52 to 127 s each on 16 vCPUs (AMD EPYC).", "RPBE single point on a slab, with a search for lower electronic states, 2 runs (96 to 107 atoms): 39 to 96 s each on 16 vCPUs (AMD EPYC).", "rev-vdW-DF2 force constants of an adsorbate by finite differences in the DFT code, 2 runs (107 atoms): 950 to 997 s each on 16 vCPUs (AMD EPYC)."]}